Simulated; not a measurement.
{"formula": "Y3ScAs4", "space_group": "P2/c", "property": "relaxed structure and formation energy", "method": {"name": "r²SCAN", "program": "dft", "known_error": "On compounds other than oxides and halides in our tests, it missed measured formation enthalpies by 0.06 eV per atom and volumes by 1.6% on average. Its competing phases and elements may have used any of our builds. Put on one zero, their energies agreed within 0.13 meV per atom in nine of ten, but about one magnetic run in fifty ended in another state."}, "notes": ["A learned potential took the relaxation's first steps, and DFT finished it. No distortion of lower symmetry was looked for, except any that an order of spins or orbitals brings, so the crystal may be unstable against one.", "The hull is built from a list of measured and predicted phases of these elements, in the same method. Most of those were relaxed by a learned potential and then loosely by DFT, which in a few left the potential's cell as it was.", "In our tests the cohesive energies of 22 transition metals missed by 0.4 eV per atom on average, and a compound carries its elements' errors in proportion.", "The states at the Fermi level are averaged over about 0.1 eV.", "A label such as Y1 counts that element's sites, in the structure's order.", "Our list of phases has no other structure of this formula, so none was compared."], "values": {"formation_energy_eV_per_atom": -1.741, "energy_above_hull_meV_per_atom": 19, "cohesive_energy_eV_per_atom": 5.22, "band_gap_eV": 0.0, "states_at_fermi_level_per_eV_per_atom": 0.08, "unenhanced_sommerfeld_coefficient_mJ_per_K2_per_mol_of_atoms": 0.19, "density_g_per_cm3": 5.36, "volume_Å3_per_atom": 23.69, "magnetic_order": "none", "dimensions_of_bonding": 3, "is_polar": false, "nearest_neighbours_Å": {"Sc–As": 2.8, "Y–As": 2.86}, "neighbours": {"Y1": "6 As (2 at 2.86, 2 at 2.88 and 2 at 2.93 Å) [YAs₆ octahedron]", "Y2": "6 As (2 at 2.87, 2 at 2.92 and 2 at 2.94 Å) [YAs₆ octahedron]", "Y3": "6 As (2 at 2.87 and 4 at 2.88 Å) [YAs₆ octahedron]", "Sc": "6 As (2 at 2.80, 2 at 2.81 and 2 at 2.82 Å) [ScAs₆ octahedron]", "As1": "1 Sc at 2.82 Å and 5 Y (1 at 2.87, 3 at 2.88 and 1 at 2.94 Å)", "As2": "2 Sc at 2.80 and 2.81 Å and 4 Y at 2.86 to 2.93 Å"}, "lowest_mixture_of_other_formulas": [{"formula": "YAs", "space_group": "Fm-3m", "share_of_atoms": 0.75, "formation_energy_eV_per_atom": -1.816, "structure_is_from": "the Materials Project"}, {"formula": "ScAs", "space_group": "Fm-3m", "share_of_atoms": 0.25, "formation_energy_eV_per_atom": -1.593, "structure_is_from": "the Materials Project"}], "energy_above_that_mixture_meV_per_atom": 19}, "structure": {"cell": {"a": 7.031, "b": 8.124, "c": 7.036, "beta": 109.46}, "sites": [["Y", "2e", 0, 0.1239, 0.25], ["Y", "2e", 0, 0.6266, 0.25], ["Y", "2f", 0.5, 0.3737, 0.25], ["Sc", "2f", 0.5, 0.8764, 0.25], ["As", "4g", 0.2543, 0.3698, 0.5053], ["As", "4g", 0.2604, 0.1194, 0.9994]], "relaxed_in": "r²SCAN", "before_relaxation": {"source": "a calculated one from the Alexandria database", "space_group": "P2/c", "cell": {"a": 7.041, "b": 8.143, "c": 7.043, "beta": 109.51}, "sites": [["Y", "2e", 0, 0.1242, 0.25], ["Y", "2e", 0, 0.6265, 0.25], ["Y", "2f", 0.5, 0.3736, 0.25], ["Sc", "2f", 0.5, 0.8761, 0.25], ["As", "4g", 0.2547, 0.3698, 0.5055], ["As", "4g", 0.2606, 0.1192, 0.9996]]}}, "notes_on_the_results": {"notes": ["Through its 6 As, Y1 shares edges with 8 Y and 4 Sc, and corners with 4 Y (Y–As–Y 177 to 178°) and 2 Sc. Through its 6 As, Y2 shares edges with 10 Y and 2 Sc, and corners with 2 Y (Y–As–Y 178°) and 4 Sc. Through its 6 As, Y3 shares edges with 8 Y and 4 Sc, and corners with 6 Y (Y–As–Y 177 to 178°). Through its 6 As, Sc shares edges with 10 Y and 2 Sc, and corners with 6 Y.", "The formation energy is relative to hcp Y (ferromagnetic in r²SCAN, unlike the real metal; the moments lower that metal by about 40 meV per Y atom), hcp Sc (ferromagnetic in r²SCAN, unlike the real metal; the moments lower that metal by about 40 meV per Sc atom) and black As (not its usual form).", "No lower state came from starting with parallel spins.", "It has no gap, as the valence and conduction bands overlap, by at least 0.67 eV."]}, "run_times": {"relaxation_and_ground_state": ["The learned potential PET-MAD, first guess at the structure, which DFT may not use (16 atoms): 15 s on 4 vCPUs (AMD EPYC).", "r²SCAN single point, 2 runs (16 atoms): 39 s (36 k-points, spin-polarised) and 40 s (90 k-points, light settings) on 4 vCPUs (Intel Xeon).", "r²SCAN single point, 3 runs (16 atoms): from 14 s (90 k-points, spin-polarised, light settings) to 28 s (216 k-points) on 16 vCPUs (Intel Xeon), summing to 57 s.", "r²SCAN relaxation (16 atoms, 120 k-points, 4 steps): 22 s on 16 vCPUs (Intel Xeon).", "r²SCAN single point with band energies, 2 runs (16 atoms, 120 k-points): 20 s (bands at 10 k-points) and 32 s (bands at 166 k-points) on 16 vCPUs (Intel Xeon).", "Together these used 41 vCPU-minutes."]}}